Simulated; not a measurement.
{"formula": "C12H16Cl4N2O6Pd", "space_group": "P-1", "property": "band gap under pressure", "method": {"name": "r²SCAN+rVV10, from cells of slightly less and more volume with the shape and atoms relaxed, at 0 K", "program": "dft", "known_error": "In our tests of r²SCAN on nine mostly stiff crystals without moments, the gap's dE/d ln V was on average 1.0 eV from the measured one and its dE/dP 7 meV per GPa, though a soft crystal's error per GPa can be many times that."}, "notes": ["Its molecules, chains or layers are only weakly bound to one another, so the modulus, and any slope per GPa, is rough."], "caution": "Some of these results are doubtful; see the notes after them.", "values": {"gap_slope_with_pressure_meV_per_GPa": 35.8, "gap_slope_with_log_volume_eV": -0.54, "least_direct_gap_slope_with_log_volume_eV": -0.64, "hydrostatic_bulk_modulus_GPa": 15.2}, "structure": {"cell": {"a": 6.945, "b": 8.378, "c": 8.64, "alpha": 85.4, "beta": 71.99, "gamma": 67.14}, "sites": [["N", "2i", 0.4534, 0.1721, 0.7878], ["H", "2i", 0.0432, 0.5503, 0.7945], ["H", "2i", 0.1753, 0.0462, 0.6041], ["H", "2i", 0.3181, 0.7248, 0.712], ["H", "2i", 0.3456, 0.6875, 0.5298], ["H", "2i", 0.383, 0.4136, 0.8831], ["H", "2i", 0.3525, 0.4085, 0.3757], ["H", "2i", 0.4076, 0.8812, 0.1752], ["H", "2i", 0.4849, 0.0689, 0.3025], ["Pd", "1a", 0, 0, 0], ["C", "2i", 0.0888, 0.3068, 0.6903], ["C", "2i", 0.1138, 0.6227, 0.3616], ["C", "2i", 0.1439, 0.4133, 0.7698], ["C", "2i", 0.2191, 0.1308, 0.6627], ["C", "2i", 0.3292, 0.3414, 0.819], ["C", "2i", 0.4046, 0.0658, 0.713], ["O", "2i", 0.1781, 0.7186, 0.4124], ["O", "2i", 0.2089, 0.4535, 0.3466], ["O", "2i", 0.4235, 0.698, 0.6036], ["Cl", "2i", 0.1177, 0.1211, 0.1663], ["Cl", "2i", 0.2948, 0.7389, 0.9832]], "relaxed_in": "r²SCAN+rVV10", "starting_structure": "a measured one from the Crystallography Open Database"}, "ground_state": {"method": "r²SCAN+rVV10", "program": "dft", "energy_above_hull_meV_per_atom": 150, "band_gap_eV": 1.93, "magnetic_order": "none"}, "notes_on_the_results": {"notes": ["With 2% less and more volume (steps of 0.02 in ln V), and the shape and atoms relaxed, the pressure changes by +0.33 and −0.28 GPa, which is a bulk modulus of 15.2 GPa. Each 1% of volume changes a by 0.19%, b by 0.47% and c by 0.32%, and the angles too.", "The r²SCAN+rVV10 gap changes by +8 meV when squeezed and by −13 meV when stretched, so dE/d ln V is −0.54 eV and dE/dP is 35.8 meV per GPa. The two sides differ, so that slope is rough.", "The least direct gap changes by +11 meV when squeezed and by −15 meV when stretched, so its dE/d ln V is −0.64 eV and its dE/dP is 42.1 meV per GPa.", "A slope of under 1 eV in the volume is within the method's error, so even its sign is unsure.", "The remaining notes are on the crystal's structure and ground state.", "Its volume ends 5% smaller than in the measured structure from which it began. The calculation leaves out thermal and zero-point expansion.", "In our tests on crystals of molecules, so narrow a gap in r²SCAN+rVV10 was typically 25 to 40% narrower than HSE06's."]}, "run_times": {"this_property": ["r²SCAN+rVV10 relaxation in a fixed cell, 11 runs (41 atoms, 96 k-points): from 35 s (1 step) to 3.9 min (8 steps) on 16 vCPUs (Intel Xeon), summing to 21 min.", "r²SCAN+rVV10 single point with band energies, 3 runs (41 atoms): from 22 s (24 k-points, bands at 73 k-points) to 44 s (36 k-points, bands at 73 k-points) on 16 vCPUs (Intel Xeon), summing to 88 s.", "Together these used 6.1 vCPU-hours."]}}